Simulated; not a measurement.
{"formula": "Ba2ZrTiO6", "space_group": "Fm-3m", "property": "point defect", "of": {"defect": "Zr on Ba's site"}, "method": {"name": "HSE06 supercell at one k-point, with the atoms held where r²SCAN left them after a search in PBEsol, and corrected for its size", "program": "VASP 6.6.1, with our DFT code for the band gap and the permittivities, and pydefect 0.10.1 for the correction", "known_error": "This sort of defect wasn't checked systematically, but donors' levels deeper than 0.1 eV were 0.3 eV from measured ones on average, and anion vacancies' 0.5 eV."}, "notes": ["Charges from +2 to 0 were calculated, in a supercell of 60 atoms whose images lie 10.0 Å apart. There, at one mean-value k-point, away from Γ, VASP relaxed seven defect structures with PBEsol, and then, with r²SCAN, the best at each charge that the defect held. A relaxation stops, often at its first step in the second functional, once it is predicted to gain under 4 meV more in the first or 8 meV in the second, and that gain is counted. One that runs out of steps may have up to 50 meV left. The size correction (after Kumagai and Oba) uses a static permittivity of 130.", "Where Zr has a partly filled d or f shell, its levels are less sure, since its structures and spins are r²SCAN's, and a hybrid too can misplace such a shell.", "In such a compound of Ti, HSE06's gap may be too wide as well as too narrow, and the levels' depths err with it.", "The remaining notes are on the crystal's structure and ground state.", "The gap in r²SCAN is typically 20 to 30% too narrow, by our tests."], "caution": "Some of these results are doubtful; see the notes after them.", "values": {"host_band_gap_eV": 3.87, "stable_charges": [2, 1, 0], "further_charges_may_be_stable": true, "transition_levels": [{"charges": "+2/+1", "above_valence_band_eV": 3.72, "below_conduction_band_eV": 0.14}, {"charges": "+1/0", "above_valence_band_eV": null, "below_conduction_band_eV": null}]}, "structure": {"cell": {"a": 8.191}, "sites": [["Ba", "8c", 0.25, 0.25, 0.25], ["Zr", "4a", 0, 0, 0], ["Ti", "4b", 0.5, 0.5, 0.5], ["O", "24e", 0.2573, 0, 0]], "relaxed_in": "r²SCAN", "starting_structure": "a calculated one from the Open Quantum Materials Database"}, "ground_state": {"method": "r²SCAN", "program": "our DFT code", "energy_above_hull_meV_per_atom": 1, "magnetic_order": "none"}, "notes_on_the_results": {"notes": ["VASP then ran HSE06 on two of the defect's structures and on the perfect cell, with the atoms held. Those are the states that were stable in r²SCAN or might become so, and the hybrid hasn't tested any other charge. The valence-band top is the perfect cell's highest level, moved by r²SCAN's step from its k-point to the true top, and the gap of 3.9 eV is HSE06's by our DFT code.", "As the Fermi level rises through the gap, the defect's charge goes from +2 to +1, then 0. (+2/+1) lies 3.72 eV above the valence-band top and 0.14 eV below the conduction-band bottom. (+1/0) isn't settled: at a charge of 0, a further electron may well be held like the one before it, but this method can't show by how much. It isn't known whether the defect can turn negative.", "Counting from the valence-band top, the study from r²SCAN's energies, in the same gap, has (+2/+1) at 3.68 eV; (+1/0) not settled. That study's energy at a charge of +1 isn't plain r²SCAN's, whose self-interaction tends to spread a carrier. The trapped electron's energy is taken from its orbital, as calculated in the same structure without that carrier.", "At a charge of +2, it has 6 O at 2.04 to 2.31 Å, where Ba had 12 O at 2.90 Å (of which 6 O are now 3.31 to 3.71 Å away), and lies 0.9 Å off the site. At a charge of +1, with one unpaired electron and 87% of the atoms' spin on one Ti, it has 6 O at 2.03 to 2.45 Å, where Ba had 12 O at 2.90 Å (of which 6 O are now 3.26 to 3.71 Å away), and lies 0.9 Å off the site.", "Places off the site weren't searched at a charge of +2, and so small an ion may lie lower at one. Only the nearest neighbours are listed, so longer bonds may be left out."]}, "run_times": {"this_property": ["Our DFT code, r²SCAN single point (10 atoms, 4×4×4 k-mesh): 6 s on 4 vCPUs (AMD EPYC).", "Our DFT code, HSE06 single point (10 atoms, 4×4×4 k-mesh): 10 s on 16 vCPUs (AMD EPYC).", "Our DFT code, r²SCAN single point with band energies (10 atoms, 5×5×5 k-mesh, bands at 4 k-points): 5 s on 4 vCPUs (AMD EPYC).", "Our DFT code, r²SCAN DFPT Γ-point phonons, permittivity and Born charges with their ground state (10 atoms, 5×5×5 k-mesh, further k-points of its own for the field's response): 14 s on 16 vCPUs (AMD EPYC).", "pydefect, finite-size charge corrections, 9 runs: 2 to 3 s each on 4 vCPUs, summing to 24 s.", "Its runs, timed or not, include those on the perfect crystal, and the semilocal search for the defect's structures."]}}